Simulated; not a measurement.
{"formula": "Pd2MnIn", "space_group": "Pmmm", "property": "relaxed structure and formation energy", "method": {"name": "r²SCAN", "program": "dft", "known_error": "On magnetic metals in our tests, it missed measured formation enthalpies by 0.08 eV per atom and volumes by 2% on average. Its competing phases and elements may have used any of our builds. Put on one zero, their energies agreed within 0.13 meV per atom in nine of ten, but about one magnetic run in fifty ended in another state."}, "notes": ["A learned potential took the relaxation's first steps, and DFT finished it. No distortion of lower symmetry was looked for, except any that an order of spins or orbitals brings, so the crystal may be unstable against one.", "The hull is built from a list of measured and predicted phases of these elements, in the same method. Most of those were relaxed by a learned potential and then loosely by DFT, which in a few left the potential's cell as it was.", "In our tests the cohesive energies of 22 transition metals missed by 0.4 eV per atom on average, and a compound carries its elements' errors in proportion.", "The states at the Fermi level are averaged over about 0.1 eV.", "r²SCAN can give a metal moments that are too large, or that the real one lacks, and can choose the wrong order."], "caution": "Some of these results are doubtful; see the notes after them.", "values": {"formation_energy_eV_per_atom": -0.536, "energy_above_hull_meV_per_atom": 26, "cohesive_energy_eV_per_atom": 3.99, "band_gap_eV": 0.0, "states_at_fermi_level_per_eV_per_atom": 0.35, "unenhanced_sommerfeld_coefficient_mJ_per_K2_per_mol_of_atoms": 0.82, "density_g_per_cm3": 9.82, "volume_Å3_per_atom": 16.17, "magnetic_order": "antiferromagnetic", "kind_of_order_is_decided_in_this_method": true, "net_moment_μB_per_formula_unit": 0.0, "dimensions_of_bonding": 3, "is_polar": false, "nearest_neighbours_Å": {"Pd–Mn": 2.73, "Pd–In": 2.82}, "neighbours": {"Pd": "4 Mn at 2.73 Å, 4 In at 2.82 Å and 4 Pd (1 at 2.93, 2 at 3.01 and 1 at 3.25 Å)", "Mn": "8 Pd at 2.73 Å, 2 Mn at 3.01 Å and 2 In at 3.09 Å", "In": "8 Pd at 2.82 Å, 2 In at 3.01 Å and 2 Mn at 3.09 Å"}, "lowest_mixture_of_other_formulas": [{"formula": "MnPd", "space_group": "P4/mmm", "share_of_atoms": 0.5, "formation_energy_eV_per_atom": -0.544, "structure_is_from": "the Materials Project"}, {"formula": "Pd13In9", "space_group": "P-3m1", "share_of_atoms": 0.262, "formation_energy_eV_per_atom": -0.588, "structure_is_by_analogy": true}, {"formula": "Pd2In3", "space_group": "P-3m1", "share_of_atoms": 0.238, "formation_energy_eV_per_atom": -0.556, "structure_is_from": "the Materials Project"}], "energy_above_that_mixture_meV_per_atom": 22}, "structure": {"cell": {"a": 3.01, "b": 3.481, "c": 6.173}, "sites": [["Pd", "2q", 0, 0, 0.2369], ["Mn", "1f", 0.5, 0.5, 0], ["In", "1h", 0.5, 0.5, 0.5]], "relaxed_in": "r²SCAN", "before_relaxation": {"source": "a calculated one from the Alexandria database", "space_group": "P4/mmm", "cell": {"a": 3.267, "c": 6.19}, "sites": [["Pd", "2g", 0, 0, 0.2374], ["Mn", "1c", 0.5, 0.5, 0], ["In", "1d", 0.5, 0.5, 0.5]]}}, "notes_on_the_results": {"notes": ["The crystal's relaxation began in space group P4/mmm with 4 atoms in the primitive cell, and didn't keep that symmetry.", "The formation energy is relative to fcc Pd (ferromagnetic in r²SCAN, unlike the real metal; the moments lower that metal by about 10 meV per Pd atom), antiferromagnetic δ-Mn (lower in r²SCAN than its usual form) and tetragonal In.", "The crystal lies 26 meV per atom above another structure of this formula, one from the Materials Project in space group Fm-3m. That structure has a formation energy of −0.563 eV per atom and 16.3 Å³ per atom, and is listed with 4 atoms in its primitive cell. On its own mesh of k-points, that structure's gap is zero in r²SCAN. The Materials Project or the COD lists a sample in that space group.", "Against the structure on which the magnetic orders were first compared, the lowest one's relaxation strains the crystal by up to 7.9%."]}, "run_times": {"relaxation_and_ground_state": ["The learned potential PET-OMat, first guess at the structure, which DFT may not use (4 atoms): 7 s on 4 vCPUs (Intel Xeon).", "r²SCAN single point, 10 runs (spin-polarised): from 6 s (4 atoms, 128 k-points) to 32 s (8 atoms, 360 k-points, light settings) on 4 vCPUs (Intel Xeon), summing to 2.9 min.", "r²SCAN single point, 2 runs (spin-polarised): 25 s (16 atoms, 180 k-points, light settings) and 44 s (8 atoms, 1,728 k-points) on 16 vCPUs (Intel Xeon).", "r²SCAN relaxation (4 atoms, 576 k-points, spin-polarised, 5 steps): 18 s on 4 vCPUs (Intel Xeon).", "r²SCAN relaxation, 4 runs (spin-polarised): from 14 s (8 atoms, 320 k-points, 5 steps) to 43 s (8 atoms, 288 k-points, 12 steps) on 16 vCPUs (Intel Xeon), summing to 1.8 min.", "r²SCAN single point with band energies (8 atoms, 1,728 k-points, bands at 288 k-points, spin-polarised): 67 s on 16 vCPUs (Intel Xeon).", "Together these used 79 vCPU-minutes."]}}